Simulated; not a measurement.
{"material": "amorphous Si₆₁N₃₉ at 2.618 g/cm³", "family": "covalent amorphous films", "design": {"base": "Si", "second": "N", "second_percent": 39, "third": null, "third_percent": 0, "fourth": null, "fourth_percent": 0, "packing": 96}, "nominal_atomic_percent": {"N": 39.0, "Si": 61.0}, "method": "Learned potentials (NEPs) cooled 6 melts of about 100 atoms (starting temperature 3400 to 3800 K) at 5.9 to 27 K/ps, at the design's density. Of several coolings of each, the amorphous one of lowest energy was annealed by the learned potential PET-MAD. The amorphous ones were 6 from NEP89. r²SCAN+rVV10 then relaxed each glass's atoms at 0 K. Springs hindered gas molecules from forming while it was hot, and where there is Si they also hinder any O from bonding to C or H. The density is an input. So fast a quench leaves far more dangling bonds than a real film has, and the composition may really crystallise or unmix. VASP then calculated the cells in r²SCAN+rVV10 at one k-point, without spin. A cell counts as relaxed if no force is over 0.15 eV/Å. A learned potential proposes how the ions follow a strain or a field, and directions in which it slides are pinned. That can leave one cell's modulus a fifth too high. The moduli are Voigt's averages, an upper bound. Neighbours are counted within 0.4 Å of the sum of their covalent radii but not across four-membered rings, and their means are over the atoms other than hydrogen. The mean bond length averages each kind of bond's median, and leaves out bonds to hydrogen. The formation energy is from the elements' crystals and molecules, whose runs had their own cutoff and k-meshes, with no correction. The electrons' responses are plain r²SCAN's. The spectrum is of independent electrons on a finer mesh, with the empty bands raised by HSE06's shift. The index is at 633 nm, from ε∞ in a finite field, with that spectrum's dispersion. A defect's absorption can pull a cell's index below √ε∞.", "check_against_measurements": {"summary": "Against measurements on deposited films, at their measured densities, this method's mean error, and its root-mean-square error in a change, were: Young's modulus 15% high and 31% (9 cases, and 4 with no value); index 31% high and 76% (10 cases, and 7 with no value); dielectric constant κ 4% low and 23% (13 cases, and 1 with no value). Over amorphous materials of all sorts, they were 1% high and 2% for 50 bond lengths, and 1% high and 13% for 53 coordination numbers. The index did no better than predicting no change. No formation energy or thermal conductivity was compared.", "properties": {"Young's modulus": {"bar": "missed, with an error in a change of 31%, against a bar of 22% and 143% for predicting no change", "least_change_taken_as_resolved": "37%"}, "dielectric constant κ": {"bar": "missed, with an error in a change of 23%, against a bar of 15% and 40% for predicting no change", "least_change_taken_as_resolved": "27%"}, "mean bond length": {"bar": "missed, with an error in a change of 2.7% among films, against a bar of 2% and 22% for predicting no change", "least_change_taken_as_resolved": "4%"}, "mean coordination number": {"bar": "missed, with an error in a change of 13% (15% among films), against a bar of 10% and 69% for predicting no change", "least_change_taken_as_resolved": "17%"}}, "failed": {"refractive index": "an error in a change of 76%, against a bar of 3.5% and 18% for predicting no change"}}, "density_g_per_cm3": {"mean": 2.618, "standard_error": 0.0, "cells": 6}, "youngs_modulus_gpa": {"mean": 173.087, "standard_error": 2.519, "cells": 6}, "refractive_index": {"mean": 3.2, "standard_error": 0.04, "cells": 2}, "static_dielectric_constant": {"mean": 12.929, "standard_error": 1.042, "cells": 2}, "mean_coordination": {"mean": 3.593, "standard_error": 0.006, "cells": 6}, "mean_bond_length_angstrom": {"mean": 1.974, "standard_error": 0.003, "cells": 6}, "formation_energy_ev_per_atom": {"mean": -0.576, "standard_error": 0.009, "cells": 6}, "pressure_gpa": {"mean": -4.052, "standard_error": 0.297, "cells": 6}, "reuss_lower_bound_on_youngs_modulus_gpa": 168.446, "neighbours": {"N": {"Si": {"number": 3.034, "median_distance_angstrom": 1.759}}, "Si": {"N": {"number": 1.94, "median_distance_angstrom": 1.759}, "Si": {"number": 2.011, "median_distance_angstrom": 2.39}}}, "notes_on_the_results": {"remarks": ["Cell 1 gave no response to a field. Its ε∞ was very uneven or far too large, as a level in the gap can make it, and is left out.", "Cell 4 gave no response to a field. Its ε∞ was very uneven or far too large, as a level in the gap can make it, and is left out.", "HSE06's highest filled and lowest empty levels at Γ, which may be a defect's, lie 0.46, 0.92, 1.05, 0.78 eV apart in the cells. It puts the six levels on each side of the gap 0.45 eV further apart, on average, than r²SCAN does.", "The cells' own indices are 3.161, 3.241.", "These cells' mean spectrum absorbs at the index's wavelength (α is about 100,000 cm⁻¹), so that figure is the real part."]}, "run_times": ["melt and quenches on learned NEPs in LAMMPS, and an anneal on PET-MAD-S 1.6, 6 runs (98 to 102 atoms): 2,502 to 2,880 s each on 4 vCPUs (Intel Xeon).", "r²SCAN+rVV10 relaxation in VASP, 6 runs (98 to 102 atoms): 345 to 908 s each on 16 vCPUs (AMD EPYC, Intel Xeon).", "r²SCAN response to a field in VASP, 4 runs (98 to 102 atoms): 1,590 to 2,392 s each on 16 vCPUs (AMD EPYC).", "r²SCAN+rVV10 force constants in VASP, 4 runs (98 to 102 atoms): 433 to 592 s each on 16 vCPUs (AMD EPYC, Intel Xeon).", "r²SCAN+rVV10 elastic constants in VASP, 6 runs (98 to 102 atoms): 695 to 1,142 s each on 16 vCPUs (AMD EPYC).", "HSE06 levels in VASP, 4 runs (98 to 102 atoms): 93 to 128 s each on 16 vCPUs (AMD EPYC).", "r²SCAN optical spectrum in VASP, 4 runs (98 to 102 atoms): 285 to 716 s each on 16 vCPUs (AMD EPYC, Intel Xeon)."]}